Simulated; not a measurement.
{"formula": "K2ZnPt2O6", "space_group": "C2/m", "property": "effective masses", "method": {"name": "r²SCAN without spin–orbit coupling or phonons, as the bare bands' conductivity masses, averaged over each edge's carriers at 300 K", "program": "The DFT code and BoltzTraP2 26.3.1"}, "notes": ["A carrier's mass is the harmonic mean over directions.", "The distance to the next band is the least at one k-point, among the states within 0.1 eV of the edge.", "Spin–orbit coupling on its heavy atoms can change the masses markedly.", "Coordinates of k are in the reciprocal axes of the conventional cell.", "The remaining notes are on the crystal's structure and ground state.", "The gap of an oxide of Zn, Cd, In or tetravalent Sn in r²SCAN is often half the real one.", "With spin–orbit coupling a gap in r²SCAN is usually too narrow, so it needn't be nearer the real one than the gap without."], "caution": "Some of these results are doubtful; see the notes after them.", "values": {"electron_mass_mₑ": 1.9, "electron_masses_by_direction_mₑ": {"at 18° from [10−1]": 1.3, "along b": 1.5, "at 9° from [101]": 6.2}, "electron_density_of_states_mass_mₑ": 3.5, "effective_density_of_conduction_states_at_300_K_per_cm3": 1.7e+20, "conduction_bottom_at": "near k = (0.7, 0, −0.29)", "distance_to_the_next_conduction_band_eV": 0.44, "hole_mass_mₑ": 6.4, "hole_masses_by_direction_mₑ": {"along b": 4.7, "at 7° from a": 4.8, "at 7° from the normal to the ab plane": 21}, "hole_density_of_states_mass_mₑ": 7.1, "effective_density_of_valence_states_at_300_K_per_cm3": 4.8e+20, "valence_top_at": "zone-boundary point k = (0, 1, 0)", "distance_to_the_next_valence_band_eV": 0.0}, "structure": {"cell": {"a": 5.391, "b": 9.413, "c": 6.248, "beta": 106.1}, "sites": [["K", "4g", 0, 0.1636, 0], ["Zn", "2c", 0, 0, 0.5], ["Pt", "4h", 0, 0.334, 0.5], ["O", "4i", 0.2899, 0, 0.332], ["O", "8j", 0.2248, 0.1726, 0.6673]], "relaxed_in": "r²SCAN", "starting_structure": "a calculated one from the Alexandria database"}, "ground_state": {"method": "r²SCAN", "program": "dft", "energy_above_hull_meV_per_atom": 0, "magnetic_order": "none"}, "notes_on_the_results": {"on_the_method": {"known_error": "We have no test on bands as narrow as its holes', whose masses depend strongly on the functional, and whose real carriers often hop as small polarons."}}, "run_times": {"this_property": ["r²SCAN single point with band energies, 5 runs (11 atoms, 80 k-points): from 8 s (bands at 114 k-points) to 17 s (bands at 253 k-points) on 16 vCPUs, summing to 62 s.", "r²SCAN single point with band energies (11 atoms, 80 k-points, bands at 1 k-point): 8 s on 4 vCPUs (Intel Xeon).", "BoltzTraP2, band interpolation and Boltzmann transport (11 atoms, 7 bands, 611 irreducible k-points): 13 s on 4 vCPUs (AMD EPYC).", "Together these used 18 vCPU-minutes."]}}